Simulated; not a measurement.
{"formula": "WFe2Ni6", "space_group": "C2/m", "property": "magnetic ground state among collinear orders", "method": {"name": "r²SCAN", "program": "dft", "known_error": "On metals of V to Ni other than oxides and halides in our tests, it told rightly whether a magnet has a net moment or is an antiferromagnet in 82 of 96, made strong magnets' net moments 14% too large on average, and gave moments to 13 of 22 that have no magnetic order. Its competing phases and elements may have used any of our builds. Put on one zero, their energies agreed within 0.13 meV per atom in nine of ten, but about one magnetic run in fifty ended in another state."}, "notes": ["The moments are spins alone, and a site's is that within a sphere whose radius is about 0.4 of its atom's shortest bond.", "A label such as Ni1 counts that element's sites, in the structure's order.", "The values with spin–orbit coupling rest on a further run, with no atom moved and the spins started along c. All the others leave it out.", "Moments that are too large can reverse the polarisation's sign, as they do in iron.", "r²SCAN puts the magnetic metals Cr, Fe and Co too low in energy beside many of their compounds, so one that has been made can seem unstable, most of all where that element is among its competing phases.", "In our tests r²SCAN made most magnetic metals' net moments too large, a few by over half. A weak moment can be several times too large, and even a large one may not be real."], "caution": "Some of these results are doubtful; see the notes after them.", "values": {"magnetic_order": "ferromagnetic", "kind_of_order_is_decided_in_this_method": true, "net_moment_μB_per_formula_unit": 7.2, "magnetisation_T": 0.82, "site_moments_μB": {"W": -0.42, "Fe": 2.77, "Ni1": 0.51, "Ni2": 0.5, "Ni3": 0.31}, "spin_polarisation_at_fermi_level_percent": -41, "with_spin_orbit": {"sizes_of_spin_moments_μB": {"W": 0.42, "Fe": 2.77, "Ni": {"from": 0.3, "to": 0.5}}, "net_spin_moment_μB_per_formula_unit": 7.17}, "without_it_on_the_same_k_points": {"sizes_of_spin_moments_μB": {"W": 0.43, "Fe": 2.77, "Ni": {"from": 0.3, "to": 0.5}}, "net_spin_moment_μB_per_formula_unit": 7.17}, "list_of_orders": [{"order": "parallel spins", "energy_meV_per_magnetic_atom": 0}, {"order": "spins opposed in none of the Fe–Fe pairs at 2.50 Å, none at 3.70 Å and all at 4.28 Å", "energy_meV_per_magnetic_atom": 27}, {"order": "spins opposed in none of the Fe–Fe pairs at 2.50 Å, half at 3.70 Å and half at 4.28 Å", "energy_meV_per_magnetic_atom": 34}, {"order": "spins opposed in all of the Fe–Fe pairs at 2.50 Å, none at 3.70 Å and none at 4.28 Å", "energy_meV_per_magnetic_atom": 41}]}, "structure": {"cell": {"a": 10.692, "b": 3.531, "c": 5.675, "beta": 108.14}, "sites": [["W", "2a", 0, 0, 0], ["Fe", "4i", 0.44, 0, 0.6568], ["Ni", "4i", 0.112, 0, 0.6667], ["Ni", "4i", 0.2239, 0, 0.3334], ["Ni", "4i", 0.3312, 0, 0.9941]], "relaxed_in": "r²SCAN", "starting_structure": "a calculated one from the Alexandria database"}, "ground_state": {"method": "r²SCAN", "program": "dft", "energy_above_hull_meV_per_atom": 155}, "notes_on_the_results": {"notes": ["By their coarse meshes of k-points, the list's energies can be several meV off.", "The polarisation is averaged over about 0.1 eV, and is negative since it favours the minority spin.", "The opposed moments on W are too small to count in the order's name, and over 0.5 μB they would make it ferrimagnetic.", "This is the lowest state found from 15 collinear starts. The list's distances and energies, per magnetic atom, are from rougher runs with fewer k-points, on the structure relaxed from parallel spins. With the two compared states relaxed and with the full k-points, the best other state lies 23 meV per magnetic atom higher. The list leaves out further states, from +49 up. The atoms that count as magnetic here are all of the Fe and 1/3 of the Ni."]}}